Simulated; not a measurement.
{"formula": "LiCoAsO4", "space_group": "Pnma", "property": "magnetic ordering temperature, exchange couplings and magnons", "method": {"name": "r²SCAN+U (U = 2.3 eV on Co) fit to collinear orders' energies, with a classical Monte Carlo", "program": "The DFT code and UppASD 6.0.2", "known_error": "On oxides and fluorides with a U it was mostly too low, and came within a quarter of the measured ordering temperature for 7 of 9 in our first test but only 1 of 11 in a second, where it gave 0.1 to 2 times the measured one, and it was far too high for a ferromagnetic iodide."}, "notes": ["The couplings are from the energies of collinear orders, with the relaxed crystal held. 15 runs were made, in cells of up to 56 atoms. The k-meshes have 16 to 36 points.", "The magnons are from linear spin-wave theory without anisotropy.", "The Curie–Weiss temperature is much rougher than an ordering temperature, and can have the wrong sign where couplings compete.", "A coupling's neighbours are the number of such pairs that an atom of its first site has, on average.", "With the same couplings, quantum spins S would have mean-field and Curie–Weiss temperatures (S + 1)/S times as large as these classical ones.", "With a U the couplings and magnons may still be too strong. Classical spins order too low, which can hide that in the temperature.", "The remaining notes are on the crystal's structure and ground state.", "In our tests on oxides, the gap in r²SCAN with a U missed measured ones by 0.5 eV on average, and was about as often too wide as too narrow.", "r²SCAN+U can choose the wrong magnetic order, or give one to a crystal that really has none."], "structure": {"cell": {"a": 10.439, "b": 5.99, "c": 4.89}, "sites": [["Li", "4a", 0, 0, 0], ["Co", "4c", 0.2224, 0.25, 0.4888], ["As", "4c", 0.4053, 0.25, 0.932], ["O", "4c", 0.0534, 0.25, 0.71], ["O", "4c", 0.4044, 0.25, 0.2741], ["O", "8d", 0.1701, 0.5312, 0.2752]], "relaxed_in": "r²SCAN+U (U = 2.3 eV on Co)", "starting_structure": "a calculated one from the Materials Project"}, "values": {"neel_temperature_K": 28, "mean_field_temperature_K": 43, "curie_weiss_temperature_K": -56, "model_keeps_the_order": true, "magnon_bandwidth_meV": 9.0, "fastest_magnon_speed_km_per_s": 3.0, "slowest_magnon_speed_km_per_s": 2.2, "mean_spins_with_what_they_induce_μB": {"Co": 3.0}, "chief_couplings": [{"pair": "Co–Co", "distance_Å": 3.91, "neighbours": 4, "spins": "opposed", "J_meV": -2.53}, {"pair": "Co–Co", "distance_Å": 4.89, "neighbours": 2, "spins": "parallel", "J_meV": 0.04}, {"pair": "Co–Co", "distance_Å": 5.53, "neighbours": 2, "spins": "opposed", "J_meV": -1.27}, {"pair": "Co–Co", "distance_Å": 5.72, "neighbours": 2, "spins": "parallel", "J_meV": 0.16}, {"pair": "Co–Co", "distance_Å": 5.81, "neighbours": 2, "spins": "parallel", "J_meV": 0.04}, {"pair": "Co–Co", "distance_Å": 5.99, "neighbours": 2, "spins": "parallel", "J_meV": -1.08}, {"pair": "Co–Co", "distance_Å": 6.52, "neighbours": 2, "spins": "opposed", "J_meV": -0.04}]}, "ground_state": {"method": "r²SCAN+U", "program": "dft", "energy_above_hull_meV_per_atom": 6, "magnetic_order": "antiferromagnetic"}, "notes_on_the_results": {"notes": ["They are fitted to E = −Σ J e·e over pairs of unit vectors, so a positive J favours parallel spins. There are 7 couplings, out to 6.5 Å, which take in those of longer bonds. The fit misses the energies by 0.01 meV per spin, where those energies span 13 meV per spin.", "All of one atom's couplings add up to: Co +11.1 meV. In such a sum each counts as positive where it favours this order. In the model, parallel spins lie 13 meV per spin above this order, with the structure held.", "In the model this order is stable against every small turn, so no spiral, canting or other order lies lower."]}, "run_times": {"this_property": ["r²SCAN+U single point, 3 runs (28 atoms, 36 k-points, spin-polarised): 31 to 54 s each on 4 vCPUs (AMD EPYC), summing to 2.1 min.", "r²SCAN+U single point, 12 runs (spin-polarised): from 12 s (28 atoms, 36 k-points) to 44 s (56 atoms, 16 k-points) on 16 vCPUs (AMD EPYC), summing to 5.3 min.", "UppASD, classical Heisenberg Monte Carlo temperature scan with the model's ground state and spin waves (4 spins and 32 couplings per cell, supercells of some thousands of spins): 28 s on 16 vCPUs (Intel Xeon).", "Together these used 1.7 vCPU-hours."]}}